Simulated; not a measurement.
{"formula": "UOBr2", "space_group": "Cm", "property": "effective masses", "method": {"name": "r²SCAN+rVV10 without spin–orbit coupling or phonons, as the bare bands' conductivity masses, averaged over each edge's carriers at 300 K", "program": "The DFT code and BoltzTraP2 26.3.1"}, "notes": ["The layers lie in the ab plane.", "A carrier's mass is the harmonic mean over directions.", "The distance to the next band is the least at one k-point, among the states within 0.1 eV of the edge.", "A density-of-states mass is that of one band with both spins which would hold as many carriers.", "The moments are held in their order, which a real crystal may have lost at 300 K. Another order, even of nearly the same energy, can halve or double a heavy mass.", "Values are capped at 50 mₑ. A heavier mass is only rough, and the interpolation's noise can make it far too light.", "The calculated cell is nearly 4 copies of a smaller one. That folds the bands, so the next band can be the same one, brought from another wavevector.", "In reality an actinide's 5f bands are much changed by spin–orbit coupling and by correlation, which are left out, so the figures for any edge that is made of them are only a rough guide.", "The remaining notes are on the crystal's structure and ground state.", "A partly filled 5f shell has several states in r²SCAN, and a calculation can end in one that is up to 0.1 eV per atom above the lowest, with another gap and another ranking of the magnetic orders.", "The ground state's moments on uranium are the spins alone, without the orbital moments that spin–orbit coupling brings. The real moments on uranium, and their order, may be quite different, or they may vanish.", "r²SCAN puts the filled 5f levels of uranium too high and the empty ones too low, so the real gap may be much wider than r²SCAN's, as it was by 1.5 to 2 eV in our tests of three dioxides.", "The ground state's two gaps alone don't show whether spin–orbit coupling has inverted the bands.", "With spin–orbit coupling a gap in r²SCAN+rVV10 is usually too narrow, unless the bands are inverted, so it needn't be nearer the real one than the gap without.", "r²SCAN+rVV10 can choose the wrong magnetic order, or give one to a crystal that really has none."], "caution": "Some of these results are doubtful; see the notes after them.", "structure": {"cell": {"a": 6.653, "b": 3.926, "c": 7.605, "beta": 107.16}, "sites": [["U", "2a", 0, 0, 0], ["O", "2a", 0.3345, 0, 0], ["Br", "2a", 0.5713, 0, 0.7138], ["Br", "2a", 0.7644, 0, 0.286]], "relaxed_in": "r²SCAN+rVV10", "starting_structure": "a calculated one from the Alexandria database"}, "values": {"electron_mass_mₑ": 9.5, "electron_masses_by_direction_mₑ": {"along a": 4.9, "along b": 12, "normal to the ab plane": 32}, "electron_mass_within_layers_mₑ": 7.0, "electron_density_of_states_mass_mₑ": 11, "effective_density_of_conduction_states_at_300_K_per_cm3": 9e+20, "distance_to_the_next_conduction_band_of_its_spin_eV": 0.0, "distance_to_the_conduction_bottom_of_the_other_spin_eV": 0.72, "hole_mass_mₑ": 8.2, "hole_masses_by_direction_mₑ": {"along a": 3.9, "along b": 10, "normal to the ab plane": "over 50"}, "hole_mass_within_layers_mₑ": 5.6, "hole_density_of_states_mass_mₑ": 9.5, "effective_density_of_valence_states_at_300_K_per_cm3": 7.4e+20, "distance_to_the_next_valence_band_of_its_spin_eV": 0.0, "distance_to_the_valence_top_of_the_other_spin_eV": 1.46}, "ground_state": {"method": "r²SCAN+rVV10", "program": "dft", "energy_above_hull_meV_per_atom": 3, "magnetic_order": "ferromagnetic", "kind_of_order_is_decided_in_this_method": false}, "notes_on_the_results": {"notes": ["Spin–orbit coupling, which is left out, takes much of r²SCAN+rVV10's gap, so the real masses may be far from these, and even several times lighter.", "Holes: 3.85 mₑ along a, 10.1 along b and 140 normal to the ab plane, with a harmonic mean of 8.20. Within the layers the mass runs from 3.85 mₑ along a to 10.1 along b, with a harmonic mean of 5.58. Their density-of-states mass, that of one band with both spins which would hold as many carriers as all their valleys do, is 9.54 mₑ. At the edge's own wavevector, the next band of its spin lies 0.04 eV lower. Among the states within 0.1 eV of the edge, that vertical distance falls to zero. The other spin's edge lies about 1.46 eV lower.", "The gap of these bands, 0.59 eV, is well under HSE06's, 2.47, so their edges may be other states than the real ones, or have other shapes.", "The interpolation failed our checks on a uniform k-mesh of 144 points, so these masses are from one of 400, with any finer points near the band edges.", "A check of the slopes at some points suggests that the interpolation makes the holes about 8% too heavy.", "The remaining notes are on the crystal's structure and ground state.", "The magnetic order is undecided, since an order that lay near or below parallel spins in rougher runs has no final run on this structure.", "A distortion to a lower symmetry shifts atoms by up to 0.04 Å, which is averaged out in the structure that is given."], "on_the_method": {"known_error": "We have no test on magnets or on bands as narrow as its electrons' and holes', whose masses depend strongly on the functional, and whose real carriers often hop as small polarons."}}, "run_times": {"this_property": ["r²SCAN+rVV10 single point with band energies, 15 runs (16 atoms, 128 k-points, spin-polarised): from 32 s (bands at 2 k-points) to 2.2 min (bands at 384 k-points) on 16 vCPUs (AMD EPYC), summing to 24 min.", "BoltzTraP2, band interpolation and Boltzmann transport (16 atoms, 18 bands, 576 irreducible k-points): 8 s on 4 vCPUs (Intel Xeon).", "BoltzTraP2, band interpolation and Boltzmann transport (16 atoms, 18 bands, 1,966 irreducible k-points): 2.0 min on 32 vCPUs (Intel Xeon).", "Together these used 7.4 vCPU-hours."]}}